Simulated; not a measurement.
{"formula": "ErCu(TeO3)2Br", "space_group": "P2_1/c", "property": "orbital make-up of the electronic states", "method": {"name": "r²SCAN+U (U = 3 eV on Cu), with Löwdin's projections of the states", "program": "our DFT code", "known_error": "In our tests on eleven compounds of Cr to Ni, VASP's U, which acts on other orbitals than our DFT code's, gave the d states 1 to 9 points more of the valence edge, in one made the lowest empty state another band's, and moved the d states' centre up by up to 0.4 eV and the anion's p down by up to 0.6 in the five where those were compared, while another choice of orbitals often changes a share by 10 to 60% of itself."}, "notes": ["Our DFT code projects the states on free atoms' orbitals, made orthogonal by Löwdin's method, and our own script averages over energy, so counts and shares are approximate.", "A shell's centre is the mean energy of the middle 80% of its filled states, over all its element's atoms, and its marks are the means around their 10% and 90% points. Its count includes its share of the bonds, so a formally empty shell has one too.", "What a shell has below the lowest energy that is counted, as in the 2s bands of N, O and F, is left out, so its count can be short.", "Energies are from the valence-band top, and states are counted down to −12 eV, or −17 for Te 5s. A shell may have gaps between its marks, so its centre is a mean and needn't be a level. Weight in a distant band can pull a mark far out, and the centre too.", "The U lowers the filled states of the shell that it acts on and raises the empty ones, so these figures depend on its size.", "The shares of the highest filled and the lowest empty state are means over any states that are degenerate with them. Those within 0.3 eV can differ, since a flatter band nearby can outweigh that state.", "The rest of the states lies in shells that aren't named, such as most elements' outer s, or in no orbital, as between the atoms. Most metals' empty p shells aren't projected on, so their neighbours' counts and shares take in part of that weight.", "The d shell of Er is wide enough to take in part of the neighbours' states, so its weight in the filled states can be too high.", "These states are calculated without spin–orbit coupling, which would split Br 4p and Te 5p.", "The remaining notes are on the crystal's structure and ground state.", "Er is calculated as trivalent, with its 4f electrons held in the core, so their moment and levels are left out. Its PAW file is pslibrary's, regenerated with an added f projector that was set by agreement with VASP.", "In our tests on ten oxides and oxychlorides of divalent Cu, the gap in r²SCAN with a U missed measured ones by 0.4 eV on average, and was from 1.0 too narrow to 0.4 too wide.", "The ground state leaves out spin–orbit coupling, which may narrow its gap.", "r²SCAN+U can choose the wrong magnetic order, or give one to a crystal that really has none."], "caution": "The crystal's structure or ground state is in some doubt; see the notes after the results.", "structure": {"cell": {"a": 5.381, "b": 14.883, "c": 9.304, "beta": 97.63}, "sites": [["Er", "4e", 0.247, 0.0878, 0.4817], ["Cu", "4e", 0.2362, 0.2316, 0.1969], ["Te", "4e", 0.2528, 0.6425, 0.7731], ["Te", "4e", 0.2624, 0.5975, 0.279], ["Br", "4e", 0.2403, 0.103, 0.9599], ["O", "4e", 0.0045, 0.1708, 0.6149], ["O", "4e", 0.0184, 0.6836, 0.2012], ["O", "4e", 0.122, 0.5208, 0.1305], ["O", "4e", 0.3816, 0.5394, 0.8747], ["O", "4e", 0.4735, 0.1458, 0.3116], ["O", "4e", 0.4912, 0.208, 0.6109]], "relaxed_in": "r²SCAN+U (U = 3 eV on Cu)", "starting_structure": "a measured one from the Crystallography Open Database"}, "values": {"filled_shells": {"Er 5d": {"electrons_per_atom": 1.1, "centre_eV": -3.75, "lower_mark_eV": -6.3, "upper_mark_eV": -1.7}, "Cu 3d": {"electrons_per_atom": 9.2, "centre_eV": -3.65, "lower_mark_eV": -5.8, "upper_mark_eV": -1.8}, "Te 5s": {"electrons_per_atom": 1.4, "centre_eV": -8.58, "lower_mark_eV": -10.2, "upper_mark_eV": -1.4}, "Te 5p": {"electrons_per_atom": 1.9, "centre_eV": -4.53, "lower_mark_eV": -6.1, "upper_mark_eV": -1.7}, "Br 4p": {"electrons_per_atom": 5.6, "centre_eV": -0.83, "lower_mark_eV": -2.8, "upper_mark_eV": -0.2}, "O 2p": {"electrons_per_atom": 5.0, "centre_eV": -3.14, "lower_mark_eV": -6.2, "upper_mark_eV": -1.2}}, "shares_within_0.3_eV_of_the_valence_band_top_percent": {"Br 4p": 66, "O 2p": 18, "Te 5s": 7, "Te 5p": 5, "Cu 3d": 3, "the rest": 1}, "shares_within_0.3_eV_of_the_conduction_band_bottom_percent": {"Cu 3d": 64, "O 2p": 26, "Te 5p": 3, "Er 5d": 1, "the rest": 6}, "shares_of_the_highest_filled_state_percent": {"Br 4p": 60, "O 2p": 23, "Te 5s": 9, "Te 5p": 6, "Cu 3d": 1, "Er 5d": 1, "the rest": 1}, "shares_of_the_lowest_empty_state_percent": {"Cu 3d": 64, "O 2p": 25, "Te 5p": 3, "Er 5d": 1, "the rest": 6}}, "ground_state": {"method": "r²SCAN+U", "program": "our DFT code", "energy_above_hull_meV_per_atom": 0, "magnetic_order_without_4f_moments": "antiferromagnetic"}, "notes_on_the_results": {"notes": ["The remaining notes are on the crystal's structure and ground state.", "The electrons with a U may settle in several states, and this is the lowest that a search found in this cell."]}, "run_times": {"this_property": ["Our DFT code, r²SCAN+U single point with density of states (88 atoms, 3×3×3 k-mesh, 6×6×6 k-mesh for the density of states, spin-polarised): 20 min on 32 vCPUs (AMD EPYC)."]}}